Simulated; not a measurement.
{"formula": "Au5InTe", "space_group": "P4/mmm", "property": "electric field gradients and quadrupole couplings", "method": {"name": "r²SCAN", "program": "dft", "known_error": "These runs use's own PAW data, which differ from the ground state's."}, "notes": ["The gradients are for atoms at rest. Vzz is the tensor's principal value of largest size. A coupling is the size of eQVzz/h, for the isotope's tabulated quadrupole moment Q (Stone, IAEA, INDC(NDS)-0833, 2021). A site's number counts its element's sites in the structure's order.", "Spin–orbit coupling is left out, which can move the gradients at and beside Au, In and Te. In our tests it moved some heavy elements' by next to nothing, and Bi's in Bi₂Se₃ by over half."], "caution": "Some of these results are doubtful; see the notes after them.", "values": {"sites": {"Au1": {"Vzz_1e21_V_per_m2": -8.57, "asymmetry": 0.0, "Vzz_axis": "along c", "isotope": "197Au", "quadrupole_coupling_size_MHz": 113, "highest_NQR_line_MHz": 56.6}, "Au2": {"Vzz_1e21_V_per_m2": -6.51, "asymmetry": 0.55, "Vzz_axis": "at right angles to c", "isotope": "197Au", "quadrupole_coupling_size_MHz": 86.1, "highest_NQR_line_MHz": 45.1}, "In": {"Vzz_1e21_V_per_m2": null}, "Te": {"Vzz_1e21_V_per_m2": 40.7, "asymmetry": 0.0}}}, "structure": {"cell": {"a": 4.155, "c": 8.387}, "sites": [["Au", "1a", 0, 0, 0], ["Au", "4i", 0, 0.5, 0.2492], ["In", "1c", 0.5, 0.5, 0], ["Te", "1b", 0, 0, 0.5]], "relaxed_in": "r²SCAN", "starting_structure": "a calculated one from the Alexandria database"}, "ground_state": {"method": "r²SCAN", "program": "dft", "energy_above_hull_meV_per_atom": 132, "magnetic_order": "none"}, "notes_on_the_results": {"notes": ["In 10²¹ V/m², Vzz comes out as −1.64 (asymmetry 0.00) at In. That isn't given as a value, since it changes much with the k-points.", "At Au1, a coarser mesh of k-points changes the gradient by 6%.", "By Löwdin's projections in the DFT code, Au1's d orbitals hold 9.72 electrons, and dxy + dx²−y² − (dxz + dyz)/2 − dz² is −0.04, with z along the axis of Vzz; Au2's d orbitals hold 9.74 electrons, and dxy + dx²−y² − (dxz + dyz)/2 − dz² is 0.00, with z along the axis of Vzz. These counts move charge from anions to cations, so they compare only between sites with like neighbours, and to about 0.03 electron. A positive imbalance makes Vzz more positive, but uneven p orbitals, which aren't counted, often outweigh it.", "The gradient at Au1 and Au2 is less sure than the known error says. Those of linear gold(I) were 11 to 38% too small, and those of square-planar gold(III) up to 1.9 mm/s off, most of all where the measured one is near zero.", "At Te, a coarser mesh of k-points may change the gradient by up to a quarter, or by 0.04 × 10²¹ V/m² where it is small."]}, "run_times": {"this_property": ["r²SCAN single point with electric field gradients (7 atoms, 2,700 k-points): 56 s on 4 vCPUs (Intel Xeon).", "r²SCAN single point with electric field gradients on a coarser k-mesh as a check (7 atoms, 1,210 k-points): 21 s on 4 vCPUs (Intel Xeon).", "r²SCAN single point (7 atoms, 576 k-points): 31 s on 4 vCPUs (Intel Xeon).", "Together these used 7.2 vCPU-minutes."]}}